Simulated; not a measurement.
{"property": "migration barrier, by several methods", "host": "ZnSe", "host_structure": "zinc-blende", "defect": "interstitial Ru", "charge": 0, "unpaired_electrons": 2, "definition": "The highest point of the lowest path that was found on which the guest can travel without end in at least one direction, counted from the defect's lowest form (a form is a relaxed local minimum), at a fixed charge and spin. As for diffusion in equilibrium, the path needn't pass through that form, though a guest that starts there has to get out of it first. The guest may take a host atom's site while that atom stays beside it (within 3.3 Å for the lowest form, unless the path has a lower one, and about 4.7 Å on the way, or 0.3 Å more in the larger cell). It leaves out the energy to form the defect, and any trapping at others. That path is r²SCAN's, for travel in all three dimensions. A rough first look in r²SCAN tried the charges +4, +3, +2, +1 and 0, and set aside +3, for which it had no lowest form that held its carriers. This one was taken as the lowest of the rest over part of the gap. It needn't be the stable one at a given Fermi level.", "in_every_method": "The structures are r²SCAN's, in fixed supercells on the host's r²SCAN lattice, and the other methods' values are at those. A method shares the doubts of those that it builds on. There is no zero-point, thermal or spin–orbit term, and the two functionals have no added dispersion term. The number of unpaired electrons is held.", "check_against_measurements": "Only the two functionals were set against measurements of anything like this defect. The search can miss a lower form or path, which no later method would mend, and a measured barrier can include trapping or be along a harder direction.", "methods": [{"method": "r²SCAN", "program": "dft", "how": "Plane-wave PAW DFT, on the host's r²SCAN lattice, with the supercell fixed and all atoms free. Forms were relaxed from many starts and joined by climbing-image elastic bands, in r²SCAN at 420 eV, in 64 sites with 2×2×2 k-points. The search then went on from its low forms and hops in 128 sites with one mean-value k-point. In all it took 65 relaxations and 27 bands in r²SCAN. r²SCAN's barrier is from single points on the deciding structures, at 520 eV with 2×2×2 k-points. Those runs were made earlier, and aren't among the times below.", "known_error": "It missed 10 loosely measured barriers of interstitials, most in nitrides, by 0.43 eV on average (at worst 1.15 too low).", "barrier_eV": 0.83}, {"method": "HSE06", "program": "dft", "how": "r²SCAN's value, plus the change from r²SCAN to HSE06 in self-consistent single points, in 64 sites at 520 eV with 2×2×2 k-points.", "known_error": "With its own structures it did about as well as r²SCAN on those.", "barrier_eV": 0.86}, {"method": "RPA+ on r²SCAN's orbitals", "program": "dft", "how": "r²SCAN's value, plus the change from r²SCAN to exact exchange with random-phase correlation and a local short-range correction, evaluated once on r²SCAN's orbitals. That is for the whole cell of 64 sites at 500 eV, without the cores' correlation, at the one k-point (½, ½, 0).", "known_error": "It wasn't checked on this sort of defect, and was no nearer than r²SCAN to other guests' measured barriers. Another k-point moved its change by up to 0.24 eV in a test with a small gap, and by 0.03 or less in four others.", "barrier_eV": 0.81, "each_run_with_its_scf": ["45.1 minutes on 60 vCPUs, with 34 GiB", "38.5 minutes on 60 vCPUs, with 34 GiB"]}, {"method": "RPA+ on HSE06's orbitals", "program": "dft", "how": "HSE06's value, plus the change from HSE06 to exact exchange with random-phase correlation and a local short-range correction, evaluated once on HSE06's orbitals. That is for the whole cell of 64 sites at 500 eV, without the cores' correlation, at the one k-point (½, ½, 0).", "known_error": "It wasn't checked on this sort of defect, and was no nearer than r²SCAN to other guests' measured barriers. Other k-points moved its change by up to 0.05 eV in five hops in Si and Ge.", "barrier_eV": 0.83, "each_run_with_its_scf": ["67.1 minutes on 60 vCPUs, with 49 GiB", "38.7 minutes on 60 vCPUs, with 49 GiB"]}, {"method": "CCSD(T) embedded in RPA+", "program": "dft", "how": "The value in RPA+ on HSE06's orbitals, plus the change when coupled cluster with singles, doubles and perturbative triples replaces it for a region around the defect, in the same cell and at the same k-point. It keeps about 8 to 11 virtual natural orbitals for each occupied one, with an MP2 correction for more. The rest of the crystal stays in RPA+.", "known_error": "It wasn't checked on this sort of defect, and was no nearer than r²SCAN to other guests' measured barriers. A larger region or more virtual orbitals moved it by up to 0.03 eV in five simple closed-shell hops.", "why_null": "It wasn't run, since a region of whole shells, with all the nearest neighbours of the atoms that change, would have over about 33 occupied orbitals, the limit that was set for these machines' memory.", "barrier_eV": null}], "structures": {"about": "r²SCAN's places in the smaller cell, in Å, of the atoms near the change, at the minimum and then at the saddle, where like atoms are paired by nearness. The saddle needn't lie beside the minimum, so the arrows needn't show a single hop, and an atom's periodic image may be nearer to the guest than the place that is shown.", "unit_cell_ang": [[5.666, 0.0, 0.0], [0.0, 5.666, 0.0], [0.0, 0.0, 5.666]], "supercell_ang": [[0.0, -11.332, 0.0], [-11.332, 0.0, 0.0], [0.0, 0.0, -11.332]], "atoms": ["Ru 0.00 0.00 0.00 → 0.82 -0.82 0.21", "Zn 1.48 -1.47 -1.48 → 1.66 -1.66 -1.80", "Se 0.00 -2.87 0.00 → -0.20 -3.03 0.13", "Se 2.88 0.01 0.00 → 3.03 0.20 0.13", "Zn -1.48 -1.47 1.48 → -1.54 -1.43 1.47", "Zn 1.47 1.49 1.48 → 1.44 1.55 1.48", "Zn -1.48 1.49 -1.47 → -1.32 1.33 -1.33", "Se 0.00 0.01 -2.88 → 0.03 -0.02 -2.86", "Se 0.00 0.01 2.88 → -0.01 0.02 2.85", "Se -2.88 0.01 0.00 → -2.89 0.00 0.02", "Se 0.00 2.89 0.00 → 0.01 2.89 0.02"]}, "run_times": ["r²SCAN single point, in the DFT code, 2 runs (65 atoms): 65 to 72 s each on 16 vCPUs (AMD EPYC).", "HSE06 single point, in the DFT code, 2 runs (65 atoms): 380 to 654 s each on 16 vCPUs (AMD EPYC).", "RPA+ single point on r²SCAN's orbitals, in the DFT code, 2 runs (65 atoms): 2,313 to 2,709 s each on 60 vCPUs (AMD EPYC, Intel Xeon).", "RPA+ single point on HSE06's orbitals, in the DFT code, 2 runs (65 atoms): 2,321 to 4,025 s each on 60 vCPUs (AMD EPYC, Intel Xeon)."]}